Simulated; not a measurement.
{"formula": "Tl2HgBr8", "space_group": "C2/m", "property": "band gap", "method": {"name": "HSE06, without phonons or spin–orbit coupling, but for the values that name the coupling", "program": "dft", "known_error": "In our tests on 150 semiconductors to which it gave 1 to 4 eV, HSE06 missed the measured gap by 0.3 eV on average, and was up to about 1 eV too narrow in ionic ones."}, "notes": ["HSE06's band edges were sought on its k-mesh, at points where the ground state's bands lie at or near their edges, and where its own levels pointed to a narrower gap. So a place that symmetry doesn't fix is usually taken from those bands, and is only rough.", "The change that spin–orbit coupling makes to the gap is from HSE06 made self-consistent with it.", "Coordinates of k are in the reciprocal axes of the conventional cell."], "caution": "The crystal's structure or ground state is in some doubt; see the notes after the results.", "values": {"band_gap_eV": 2.19, "gap_type": "indirect", "valence_top_at": "near k = (0.5, 0, −0.13)", "conduction_bottom_at": "Γ", "least_direct_gap_eV": 2.27, "least_direct_gap_at": "Γ", "band_gap_with_spin_orbit_eV": 2.14, "gap_type_with_spin_orbit": "indirect, but nearly direct", "least_direct_gap_with_spin_orbit_eV": 2.16}, "structure": {"cell": {"a": 14.177, "b": 7.833, "c": 6.643, "beta": 92.96}, "sites": [["Tl", "4i", 0.1824, 0, 0.6107], ["Hg", "2a", 0, 0, 0], ["Br", "4i", 0.1832, 0, 0.2189], ["Br", "4i", 0.3539, 0, 0.7382], ["Br", "8j", 0.0768, 0.2461, 0.7521]], "relaxed_in": "r²SCAN+rVV10", "starting_structure": "a calculated one from the Alexandria database"}, "ground_state": {"method": "r²SCAN+rVV10", "program": "dft", "energy_above_hull_meV_per_atom": 53, "band_gap_eV": 1.48, "band_gap_with_spin_orbit_eV": 1.44, "magnetic_order": "none"}, "notes_on_the_results": {"notes": ["At their nearest, the two edges' k-points lie 0.25 Å⁻¹ apart.", "The remaining notes are on the crystal's structure and ground state.", "The crystal's relaxation moved far from the starting structure."]}, "run_times": {"this_property": ["HSE06 single point with band energies, 2 runs (11 atoms): 20 s (48 k-points, bands at 3 k-points) and 20 s (18 k-points, bands at 1 k-point) on 16 vCPUs (Intel Xeon).", "HSE06+SOC single point with band energies (11 atoms, 18 k-points, bands at 1 k-point): 2.4 min on 16 vCPUs (Intel Xeon).", "Together these used 49 vCPU-minutes."]}}